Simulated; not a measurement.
{"material": "amorphous SiO₂/largely crystalline HfO₂ with an oxide layer of 75% Ac and 25% Sr", "family": "dipole layers between amorphous silica and largely crystalline hafnia", "design": {"dopant": "Ac", "codopant": "Sr", "share": 25}, "added_cations_1e14_per_cm2": {"Ac": 5.44, "Sr": 1.81}, "method": "Learned potentials made this structure. NEP89 quenched the two films, and PET-MAD relaxed them, and then, with every mass set to 25 u, melted the middle of the stack at 5000 K, held it at 3200 K for 4.5 ps, cooled it to 1400 K in 9 ps and then to 100 K, and relaxed it. r²SCAN at 500 eV (PAW, Γ point, dipole correction) then relaxed it for up to 12 steps, towards 0.12 eV/Å. Atoms tagged 0 stayed where the potentials put them, and those tagged 2 moved as one body. The undoped stacks' and crystalline oxides' values were calculated beforehand in the DFT code, with the same PAW files. A threshold shift is the vacuum step of a blank, which is the same stack with a layer of HfO₂, less this stack's.", "check_against_measurements": "This method missed its check: for six elements, differences between mean shifts were 0.32 V off, where 0.25 was allowed and predicting no change gives 0.44. That supports a large change's direction, and not its size. The other quantities are unchecked. No measured shift was compared for Ac. Measured with Sr alone, in other stacks: the most negative of five caps of unknown dose (Kirsch et al., Applied Physics Letters, 2008), whose shifts were 0.25 to 0.6 V in size (Sivasubramani et al., VLSI Symposium 2007).", "limits": "There is no silicon channel, gate metal or fixed charge, and the layer was put at the interface by hand. The potentials have no explicit long-range electrostatics. PET-MAD's energies favour large dipoles more than r²SCAN's do, so it probably exaggerates differences between layers. The slab's free faces can set its gap. The melt's height is fixed by an assumed volume for each oxide, which the added thickness mostly repeats.", "note": "This is one small glass. Its step scatters from glass to glass by 0.6 to 1.2 V, depending on the layer, so only the mean of many is a prediction. A state's shares are as the DFT code divides it among the atoms, and another division would give other shares.", "zero_of_the_shifts": "The blank only adds HfO₂ to HfO₂, which should shift nothing, yet its vacuum step lies 0.26 ± 0.05 V from that of the stack with no layer, for an unknown cause. So the zero of these shifts is unsure by about that much, and those from the blank were mostly more negative than the measured ones.", "threshold_shift_of_all_cells_V": {"mean": -0.721, "standard_error": 0.079, "cells": 128, "mean_from_the_stack_with_no_layer": -0.456}, "r2SCAN": {"vacuum_step_hafnia_less_silica_eV": -1.338, "slab_gap_eV": 4.287, "highest_filled_state_shares": {"O": 0.95, "Si": 0.05, "Hf": 0.0, "Sr": 0.0, "Ac": 0.01}, "lowest_empty_state_shares": {"O": 0.39, "Si": 0.0, "Hf": 0.61, "Sr": 0.0, "Ac": 0.0}, "threshold_shift_V": -1.047, "largest_force_left_eV_per_angstrom": 1.115, "dopants": {"Ac": {"effective_coordination_number": 6.36, "oxygen_bond_angstrom": 2.566, "share_of_its_oxygens_on_Si": 0.52, "share_of_its_oxygens_on_Hf": 0.61}, "Sr": {"effective_coordination_number": 5.33, "oxygen_bond_angstrom": 2.601, "share_of_its_oxygens_on_Si": 0.69, "share_of_its_oxygens_on_Hf": 0.46}}, "Si_O_Si_bridges": 40, "oxygens_on_one_Si": 16, "O_O_bonds": 0}, "structure_from_the_learned_potentials": {"cell_angstrom": [10.5, 10.5, 30.0], "elements": "O Si Si Si O O O Si O O O Si Si O Si O Si Si Si O Si O O Si O O O Si Si O O O O O Si O O Si O O Si O O O O Si O O Si O O O O Si O Si O O O Si Si O O Si O O O O O O O O Hf O O Hf O O O O Hf O O Hf Hf O Hf O O O Hf O Hf O O O O O Hf O Hf O O O Hf O O Hf O O Hf Hf O O Hf O O O O Hf Hf O O O O Hf O Hf O O Hf O O O Hf O O O Hf O Hf O O Hf O Sr O O Ac O Ac O Ac O O O Sr O O Ac Ac O Ac", "tags": "1110001111100100011011100101100111000101100000110010101100000111001000012121221112122112221111122121211122121111212222112211112222121122222211211111111111111111111", "positions_angstrom": [[2.677, 0.517, 13.408], [4.906, 5.407, 11.081], [6.259, 7.513, 9.314], [1.159, 3.825, 6.154], [6.919, 7.622, 6.169], [6.469, 1.469, 6.391], [10.213, 4.227, 10.109], [9.294, 3.558, 11.263], [9.774, 5.472, 14.034], [7.671, 3.858, 14.461], [4.169, 10.164, 11.503], [8.874, 3.632, 6.479], [10.361, 4.846, 8.654], [7.212, 1.498, 15.97], [3.841, 4.795, 5.957], [1.033, 4.197, 7.74], [7.846, 0.888, 7.068], [8.265, 0.921, 10.177], [4.766, 10.232, 9.954], [4.77, 3.497, 5.558], [2.102, 6.615, 15.607], [9.856, 0.731, 10.27], [3.724, 6.382, 11.692], [8.081, 8.376, 7.053], [1.217, 0.791, 8.39], [0.637, 6.293, 16.143], [1.856, 8.238, 7.571], [6.664, 0.263, 15.058], [0.577, 10.449, 9.613], [8.982, 2.022, 6.772], [10.392, 9.069, 9.023], [5.496, 4.535, 12.269], [5.637, 8.836, 10.015], [4.582, 7.629, 13.917], [2.26, 1.358, 7.288], [3.602, 4.779, 7.557], [3.718, 9.927, 8.781], [8.286, 5.097, 13.562], [2.317, 4.683, 5.365], [8.147, 2.552, 10.582], [3.77, 1.384, 14.389], [7.567, 8.204, 8.612], [1.594, 2.268, 6.139], [10.159, 4.002, 5.527], [4.715, 6.122, 5.636], [6.066, 3.047, 6.442], [2.398, 8.536, 12.543], [7.428, 0.183, 11.312], [0.318, 7.854, 8.047], [0.245, 6.421, 8.82], [1.63, 10.334, 10.865], [8.157, 9.908, 6.512], [5.371, 0.899, 14.077], [4.162, 3.597, 8.499], [10.295, 2.925, 12.307], [3.279, 7.265, 13.014], [7.372, 3.883, 5.917], [3.384, 2.216, 8.1], [7.768, 0.681, 8.654], [3.17, 9.232, 7.404], [5.41, 7.195, 6.646], [4.294, 4.276, 10.011], [6.134, 6.435, 10.558], [2.655, 10.051, 12.079], [5.585, 6.609, 8.161], [2.811, 0.039, 6.511], [5.308, 1.213, 9.9], [9.612, 7.793, 6.926], [8.996, 4.578, 7.802], [4.389, 8.449, 6.714], [5.712, 3.369, 8.013], [2.208, 6.384, 13.896], [4.115, 10.328, 24.206], [8.943, 4.809, 16.944], [5.587, 10.329, 22.821], [2.929, 10.276, 20.509], [2.822, 8.586, 24.578], [8.107, 6.827, 22.627], [5.812, 9.79, 16.02], [4.256, 8.73, 20.725], [8.719, 2.956, 16.264], [8.11, 3.328, 22.628], [1.87, 7.09, 18.779], [4.115, 3.328, 24.209], [6.699, 5.081, 23.113], [4.606, 6.521, 19.433], [0.275, 1.375, 19.352], [5.582, 6.83, 22.819], [0.016, 1.578, 24.629], [0.015, 8.58, 24.632], [5.724, 8.34, 19.375], [2.596, 8.145, 15.848], [7.948, 3.339, 20.513], [6.814, 1.612, 21.011], [2.079, 5.085, 20.82], [2.862, 10.329, 22.62], [5.263, 8.577, 24.634], [6.702, 10.174, 18.996], [9.367, 3.328, 24.209], [10.367, 2.554, 15.282], [1.448, 5.083, 23.107], [9.747, 9.998, 19.678], [7.097, 3.416, 18.72], [8.318, 4.665, 11.971], [1.452, 1.58, 23.106], [0.331, 6.832, 22.816], [7.081, 6.771, 18.871], [6.702, 1.578, 23.114], [1.648, 1.453, 21.026], [7.383, 6.42, 13.891], [4.578, 8.264, 16.267], [8.281, 6.549, 20.485], [5.587, 3.33, 22.822], [6.859, 5.088, 20.967], [1.451, 8.581, 23.105], [0.336, 10.33, 22.816], [0.013, 5.08, 24.632], [5.26, 5.08, 24.635], [1.693, 10.408, 18.772], [2.964, 3.152, 20.433], [9.365, 6.829, 24.209], [8.113, 10.322, 22.629], [4.417, 3.869, 19.341], [9.358, 4.806, 20.258], [3.364, 1.152, 15.908], [7.98, 10.499, 20.506], [2.86, 3.331, 22.625], [9.37, 10.326, 24.208], [8.073, 5.081, 24.582], [8.076, 1.581, 24.584], [0.49, 8.622, 18.785], [2.82, 5.085, 24.578], [4.019, 1.341, 19.989], [1.6, 2.958, 18.973], [6.7, 8.579, 23.112], [2.855, 6.838, 22.623], [0.334, 3.331, 22.817], [2.823, 1.582, 24.578], [4.112, 6.831, 24.207], [5.263, 1.578, 24.635], [2.949, 6.942, 20.458], [1.623, 8.592, 20.908], [8.073, 8.578, 24.585], [5.773, 5.049, 18.437], [4.376, 9.03, 18.047], [6.702, 8.503, 12.564], [7.209, 8.518, 20.94], [10.3, 8.887, 16.964], [5.321, 1.576, 17.941], [3.703, 2.896, 13.827], [0.518, 5.05, 18.437], [5.692, 6.688, 16.661], [5.204, 4.931, 14.835], [7.666, 9.908, 14.195], [9.766, 1.931, 17.727], [3.098, 5.459, 16.081], [0.981, 0.341, 16.102], [9.282, 1.803, 20.561], [5.465, 3.881, 16.843], [8.833, 7.068, 16.108], [5.95, 2.182, 11.913], [9.686, 7.164, 19.177], [1.1, 3.924, 13.902]]}, "structure_after_r2SCAN": {"cell_angstrom": [10.5, 10.5, 30.0], "elements": "O Si Si Si O O O Si O O O Si Si O Si O Si Si Si O Si O O Si O O O Si Si O O O O O Si O O Si O O Si O O O O Si O O Si O O O O Si O Si O O O Si Si O O Si O O O O O O O O Hf O O Hf O O O O Hf O O Hf Hf O Hf O O O Hf O Hf O O O O O Hf O Hf O O O Hf O O Hf O O Hf Hf O O Hf O O O O Hf Hf O O O O Hf O Hf O O Hf O O O Hf O O O Hf O Hf O O Hf O Sr O O Ac O Ac O Ac O O O Sr O O Ac Ac O Ac", "tags": "1110001111100100011011100101100111000101100000110010101100000111001000012121221112122112221111122121211122121111212222112211112222121122222211211111111111111111111", "positions_angstrom": [[2.502, 0.338, 13.4], [4.844, 5.345, 11.075], [6.263, 7.487, 9.326], [1.159, 3.825, 6.154], [6.919, 7.622, 6.169], [6.469, 1.469, 6.391], [10.185, 4.245, 10.108], [9.245, 3.526, 11.217], [9.48, 5.07, 14.24], [7.367, 3.409, 14.196], [4.055, 9.866, 11.538], [8.874, 3.632, 6.479], [10.361, 4.846, 8.654], [6.944, 1.047, 16.012], [3.841, 4.795, 5.957], [1.033, 4.197, 7.74], [7.846, 0.888, 7.068], [8.263, 0.902, 10.178], [4.702, 10.156, 10.042], [4.77, 3.497, 5.558], [1.952, 6.392, 15.566], [9.862, 0.762, 10.226], [3.656, 6.351, 11.621], [8.081, 8.376, 7.053], [1.217, 0.791, 8.39], [0.727, 5.532, 16.105], [1.856, 8.238, 7.571], [6.316, -0.091, 15.035], [0.568, 10.443, 9.608], [8.982, 2.022, 6.772], [10.392, 9.069, 9.023], [5.353, 4.459, 12.288], [5.637, 8.796, 10.022], [4.412, 7.458, 13.939], [2.26, 1.358, 7.288], [3.602, 4.779, 7.557], [3.718, 9.927, 8.781], [8.064, 4.766, 13.565], [2.317, 4.683, 5.365], [8.115, 2.537, 10.513], [3.558, 1.161, 14.445], [7.567, 8.204, 8.612], [1.594, 2.268, 6.139], [10.159, 4.002, 5.527], [4.715, 6.122, 5.636], [6.066, 3.047, 6.442], [2.209, 8.339, 12.591], [7.475, 0.148, 11.328], [0.318, 7.854, 8.047], [0.245, 6.421, 8.82], [1.576, 10.214, 10.862], [8.157, 9.908, 6.512], [5.137, 0.685, 14.071], [4.162, 3.597, 8.499], [10.217, 2.83, 12.246], [3.138, 7.07, 13.009], [7.372, 3.883, 5.917], [3.384, 2.216, 8.1], [7.768, 0.681, 8.654], [3.17, 9.232, 7.404], [5.41, 7.195, 6.646], [4.23, 4.268, 9.984], [6.098, 6.372, 10.554], [2.54, 9.846, 12.098], [5.585, 6.609, 8.161], [2.811, 0.039, 6.511], [5.201, 1.149, 10.112], [9.612, 7.793, 6.926], [8.996, 4.578, 7.802], [4.389, 8.449, 6.714], [5.712, 3.369, 8.013], [2.164, 6.046, 13.883], [3.943, 9.376, 24.153], [8.864, 4.008, 16.984], [5.415, 9.377, 22.768], [2.828, 9.318, 20.411], [2.65, 7.634, 24.525], [7.935, 5.875, 22.573], [5.366, 9.535, 15.986], [4.147, 7.785, 20.632], [8.613, 2.183, 16.319], [7.939, 2.376, 22.575], [1.742, 6.249, 18.754], [3.943, 2.377, 24.155], [6.527, 4.129, 23.059], [4.448, 5.648, 19.332], [0.143, 0.468, 19.304], [5.41, 5.878, 22.766], [-0.156, 0.626, 24.576], [-0.156, 7.628, 24.578], [5.583, 7.458, 19.135], [2.178, 7.987, 15.741], [7.843, 2.384, 20.474], [6.67, 0.662, 20.971], [1.915, 4.178, 20.78], [2.69, 9.378, 22.567], [5.091, 7.625, 24.581], [6.624, 9.253, 18.884], [9.195, 2.376, 24.156], [10.15, 1.857, 15.185], [1.277, 4.131, 23.054], [9.611, 9.091, 19.669], [6.957, 2.406, 18.711], [8.249, 4.598, 11.95], [1.28, 0.629, 23.052], [0.159, 5.88, 22.763], [6.964, 5.811, 18.805], [6.53, 0.627, 23.061], [1.462, 0.504, 20.986], [7.15, 6.052, 14.003], [4.302, 7.861, 16.24], [8.134, 5.65, 20.423], [5.415, 2.378, 22.768], [6.681, 4.142, 20.893], [1.279, 7.629, 23.051], [0.164, 9.378, 22.762], [-0.158, 4.128, 24.578], [5.088, 4.128, 24.581], [1.544, 9.526, 18.735], [2.756, 2.205, 20.434], [9.193, 5.877, 24.155], [7.941, 9.371, 22.575], [4.257, 2.906, 19.428], [9.192, 3.902, 20.218], [3.11, 0.806, 15.935], [7.82, 9.55, 20.44], [2.688, 2.379, 22.571], [9.198, 9.375, 24.154], [7.901, 4.129, 24.529], [7.904, 0.629, 24.53], [0.352, 7.778, 18.72], [2.648, 4.133, 24.525], [3.861, 0.44, 20.063], [1.438, 2.059, 18.949], [6.528, 7.627, 23.058], [2.683, 5.886, 22.569], [0.162, 2.379, 22.763], [2.651, 0.63, 24.524], [3.94, 5.879, 24.154], [5.092, 0.627, 24.581], [2.813, 6.049, 20.412], [1.484, 7.672, 20.886], [7.901, 7.626, 24.531], [5.669, 4.101, 18.706], [4.111, 8.485, 18.118], [6.543, 8.131, 12.598], [7.016, 7.57, 20.846], [10.096, 8.132, 16.962], [5.117, 0.759, 17.966], [3.505, 2.722, 14.023], [0.406, 4.209, 18.412], [5.867, 6.783, 16.667], [5.103, 4.678, 14.897], [7.342, 9.588, 14.184], [9.646, 1.107, 17.686], [3.389, 5.895, 16.19], [0.849, -0.342, 15.96], [9.142, 0.866, 20.517], [5.323, 3.513, 16.914], [8.496, 6.381, 16.333], [6.081, 2.088, 12.123], [9.536, 6.304, 19.133], [0.869, 3.574, 14.08]]}, "run_times": ["melt and quench of 2 cells with the learned potential PET-MAD, 64 runs (163 atoms): 2,123 to 6,211 s each on 4 vCPUs (AMD EPYC, Intel Xeon).", "r²SCAN relaxation, 128 runs (163 atoms): 343 to 2,501 s each on 16 vCPUs (AMD EPYC, Intel Xeon).", "HSE06 single point, 4 runs (163 atoms): 776 to 2,224 s each on 16 vCPUs (AMD EPYC, Intel Xeon)."]}